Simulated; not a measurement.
{"formula": "Ba2RuNbO6", "space_group": "Fm-3m", "property": "magnetocrystalline anisotropy and orbital moments", "method": {"name": "r²SCAN with spin–orbit coupling, by second variation with a local stand-in for r²SCAN's exchange–correlation kernel in the spins' response", "program": "dft", "known_error": "On 20 ferromagnetic metals in our tests, given their measured structures and orders, it had the measured easy direction for 15 and the anisotropy constant within a factor of two for 10, but another order can reverse its sign."}, "notes": ["These values belong to the calculated collinear order, which may well not be the real one, and another order would have others.", "The finest k-mesh has 343 points, with 83 empty bands and a smearing of 0.1 eV.", "By its cubic symmetry the crystal has no anisotropy of second order.", "The remaining notes are on the crystal's structure and ground state.", "Without a U, r²SCAN can turn an insulating oxide or halide with moments into a metal.", "r²SCAN can give a metal moments that are too large, or that the real one lacks, and can choose the wrong order."], "caution": "The crystal's structure or ground state is in some doubt; see the notes after the results.", "values": {"anisotropy_constant_MJ_per_m3": null}, "structure": {"cell": {"a": 8.103}, "sites": [["Ba", "8c", 0.25, 0.25, 0.25], ["Ru", "4a", 0, 0, 0], ["Nb", "4b", 0.5, 0.5, 0.5], ["O", "24e", 0.2532, 0, 0]], "relaxed_in": "r²SCAN", "starting_structure": "a calculated one from the Alexandria database"}, "ground_state": {"method": "r²SCAN", "program": "dft", "energy_above_hull_meV_per_atom": 11, "magnetic_order": "ferromagnetic"}, "notes_on_the_results": {"notes": ["None of the figures below is given as a value, since it is an oxide or a halide that comes out as a metal, which is often false and then spoils the anisotropy.", "Spin–orbit coupling is added to the collinear state by second variation. In r²SCAN the spin moments within atomic spheres are Ru 0.63, Nb −0.05, O 0.05 μB. The net spin moment gives μ₀M = 0.09 T.", "Orbital moments within atomic spheres, in second variation, with the spins along a, and positive where parallel to the atom's spin: Ru 0.087; Nb −0.004; O 0.003 μB.", "The remaining notes are on the crystal's structure and ground state.", "The Ru ions lie on a symmetry axis and, by a rough count from the net moment, may have their d level partly filled. Uniform strains that split it led to no clearly lower state, but no run started from a Jahn–Teller distortion that alternates from ion to ion. So r²SCAN could have missed a gap that needs such a distortion, or an order of the orbitals or charges.", "The ground state leaves out spin–orbit coupling, which is strong on Ru, and can change or remove the moments, and with them the order and any gap."]}, "run_times": {"this_property": ["r²SCAN single point with force-theorem magnetic anisotropy (10 atoms, 7×7×7 k-mesh, spin-polarised): 32 s on 4 vCPUs (AMD EPYC)."]}}